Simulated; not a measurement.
{"formula": "Li3AuGa2", "space_group": "I4_1/amd", "property": "electric field gradients and quadrupole couplings", "method": {"name": "r²SCAN", "program": "dft", "known_error": "In our tests on 74 crystals, 83 quadrupole couplings of various elements lay typically 10% from the measured ones, and within 25% four times in five, though small ones can be far off."}, "notes": ["Spin–orbit coupling is left out, which can move the gradients at and beside Au. In our tests it moved some heavy elements' by next to nothing, and Bi's in Bi₂Se₃ by over half."], "caution": "Some of these results are doubtful; see the notes after them.", "structure": {"origin_choice": 2, "cell": {"a": 4.346, "c": 18.632}, "sites": [["Li", "4a", 0, 0.75, 0.125], ["Li", "8e", 0, 0.25, 0.2081], ["Au", "4b", 0, 0.25, 0.375], ["Ga", "8e", 0, 0.25, 0.042]], "relaxed_in": "r²SCAN", "starting_structure": "a guess, made by putting other elements into another crystal's structure, and relaxing or resizing it with learned potentials"}, "values": {"sites": null}, "ground_state": {"method": "r²SCAN", "program": "dft", "energy_above_hull_meV_per_atom": 0, "magnetic_order": "none"}, "notes_on_the_results": {"notes": ["The gradients are for atoms at rest. Vzz is the tensor's principal value of largest size, in 10²¹ V/m², and η its asymmetry. C_Q is the size of eQVzz/h, for ¹⁹⁷Au, which has spin 3/2 and Q = +547 mb (Stone, IAEA, INDC(NDS)-0833, 2021). A site's number counts its element's sites in the structure's order. None is given as a value, since a gradient at Au didn't settle.", "The gradient at Au didn't settle, since its Vzz of about −3.86 changes by 1.02 on a coarser mesh of k-points.", "Vzz at other sites: Li1 +0.04, Li2 +0.06, Ga +0.56.", "At another element's site that isn't called unsure, a coarser mesh of k-points may change the gradient by up to a quarter, or by 0.04 × 10²¹ V/m² where it is small."]}, "run_times": {"this_property": ["r²SCAN single point with electric field gradients (12 atoms, 1,125 k-points, 800 eV cutoff): 31 s on 16 vCPUs (Intel Xeon).", "r²SCAN single point with electric field gradients (12 atoms, 512 k-points, 800 eV cutoff): 54 s on 4 vCPUs (Intel Xeon).", "Together these used 12 vCPU-minutes."]}}